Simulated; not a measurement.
{"formula": "Be(OH)2", "space_group": "P2_12_12_1", "property": "band gap under pressure", "method": {"name": "r²SCAN, from cells of slightly less and more volume with the shape and atoms relaxed, at 0 K", "program": "dft", "known_error": "In our tests of r²SCAN on nine mostly stiff crystals without moments, the gap's dE/d ln V was on average 1.0 eV from the measured one and its dE/dP 7 meV per GPa, though a soft crystal's error per GPa can be many times that."}, "notes": ["The remaining notes are on the crystal's structure and ground state.", "The gap in r²SCAN is typically 20 to 30% too narrow, by our tests."], "values": {"gap_slope_with_pressure_meV_per_GPa": 84.5, "gap_slope_with_log_volume_eV": -4.73, "least_direct_gap_slope_with_log_volume_eV": -4.73, "hydrostatic_bulk_modulus_GPa": 56.0}, "structure": {"cell": {"a": 4.506, "b": 4.632, "c": 6.964}, "sites": [["Be", "4a", 0.0373, 0.1992, 0.1265], ["O", "4a", 0.1573, 0.9059, 0.2274], ["O", "4a", 0.1811, 0.6099, 0.5513], ["H", "4a", 0.1443, 0.0781, 0.7822], ["H", "4a", 0.2277, 0.4067, 0.5701]], "relaxed_in": "r²SCAN", "starting_structure": "a measured one from the Crystallography Open Database"}, "ground_state": {"method": "r²SCAN", "program": "dft", "energy_above_hull_meV_per_atom": 0, "band_gap_eV": 6.21, "magnetic_order": "none"}, "notes_on_the_results": {"notes": ["With 2% less and more volume (steps of 0.02 in ln V), and the shape and atoms relaxed, the pressure changes by +1.18 and −1.06 GPa, which is a bulk modulus of 56.0 GPa. Each 1% of volume changes a by 0.44%, b by 0.36% and c by 0.20%.", "The r²SCAN gap changes by +94 meV when squeezed and by −95 meV when stretched, so dE/d ln V is −4.73 eV and dE/dP is 84.5 meV per GPa.", "The gap stays direct, so the least direct gap has nearly the same slope."]}, "run_times": {"this_property": ["r²SCAN relaxation in a fixed cell, 6 runs (20 atoms, 240 k-points): from 8 s (1 step) to 14 s (5 steps) on 16 vCPUs (AMD EPYC), summing to 68 s.", "r²SCAN single point with band energies, 3 runs (20 atoms, 72 k-points): from 13 s to 14 s (both of those: bands at 66 k-points) on 4 vCPUs (AMD EPYC), summing to 40 s.", "Together these used 21 vCPU-minutes."]}}